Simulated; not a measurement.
{"material": "amorphous SiO₂/largely crystalline HfO₂ with an oxide layer of 75% Nb and 25% Sr", "family": "dipole layers between amorphous silica and largely crystalline hafnia", "design": {"dopant": "Sr", "codopant": "Nb", "share": 75}, "added_cations_1e14_per_cm2": {"Nb": 5.44, "Sr": 1.81}, "method": "Learned potentials made this structure. NEP89 quenched the two films, and PET-MAD relaxed them, and then, with every mass set to 25 u, melted the middle of the stack at 5000 K, held it at 3200 K for 4.5 ps, cooled it to 1400 K in 9 ps and then to 100 K, and relaxed it. r²SCAN at 500 eV (PAW, Γ point, dipole correction) then relaxed it for up to 12 steps, towards 0.12 eV/Å. Atoms tagged 0 stayed where the potentials put them, and those tagged 2 moved as one body. The undoped stacks' and crystalline oxides' values were calculated beforehand in the DFT code, with the same PAW files. A threshold shift is the vacuum step of a blank, which is the same stack with a layer of HfO₂, less this stack's.", "check_against_measurements": "This method missed its check: for six elements, differences between mean shifts were 0.32 V off, where 0.25 was allowed and predicting no change gives 0.44. That supports a large change's direction, and not its size. The other quantities are unchecked. No measured shift was compared for Nb. Measured with Sr alone, in other stacks: the most negative of five caps of unknown dose (Kirsch et al., Applied Physics Letters, 2008), whose shifts were 0.25 to 0.6 V in size (Sivasubramani et al., VLSI Symposium 2007).", "limits": "There is no silicon channel, gate metal or fixed charge, and the layer was put at the interface by hand. The potentials have no explicit long-range electrostatics. PET-MAD's energies favour large dipoles more than r²SCAN's do, so it probably exaggerates differences between layers. The slab's free faces can set its gap. The melt's height is fixed by an assumed volume for each oxide, which the added thickness mostly repeats.", "note": "This is one small glass. Its step scatters from glass to glass by 0.6 to 1.2 V, depending on the layer, so only the mean of many is a prediction. A state's shares are as the DFT code divides it among the atoms, and another division would give other shares.", "zero_of_the_shifts": "The blank only adds HfO₂ to HfO₂, which should shift nothing, yet its vacuum step lies 0.26 ± 0.05 V from that of the stack with no layer, for an unknown cause. So the zero of these shifts is unsure by about that much, and those from the blank were mostly more negative than the measured ones.", "threshold_shift_of_all_cells_V": {"mean": -0.516, "standard_error": 0.071, "cells": 128, "mean_from_the_stack_with_no_layer": -0.252}, "r2SCAN": {"vacuum_step_hafnia_less_silica_eV": -0.425, "slab_gap_eV": 3.597, "highest_filled_state_shares": {"O": 0.95, "Si": 0.0, "Hf": 0.05, "Sr": 0.0, "Nb": 0.0}, "lowest_empty_state_shares": {"O": 0.32, "Si": 0.01, "Hf": 0.03, "Sr": 0.0, "Nb": 0.63}, "threshold_shift_V": -0.841, "largest_force_left_eV_per_angstrom": 0.111, "dopants": {"Nb": {"effective_coordination_number": 4.38, "oxygen_bond_angstrom": 1.896, "share_of_its_oxygens_on_Si": 0.17, "share_of_its_oxygens_on_Hf": 0.62}, "Sr": {"effective_coordination_number": 5.3, "oxygen_bond_angstrom": 2.503, "share_of_its_oxygens_on_Si": 0.18, "share_of_its_oxygens_on_Hf": 0.64}}, "Si_O_Si_bridges": 45, "oxygens_on_one_Si": 6, "O_O_bonds": 0}, "structure_from_the_learned_potentials": {"cell_angstrom": [10.5, 10.5, 30.0], "elements": "O O Si O O O O O O Si Si O Si Si Si O O O Si O O O Si O O O Si Si O O Si O O O Si O Si O O Si O O O O O Si O Si O Si Si O O Si Si Si O O O O O Si O O O O Si Si O O O O Hf O O Hf Hf O O Hf O O O Hf O O O O O O O O O Hf O O O Hf Hf O O Hf O Hf O O Hf O Hf O Hf O O O Hf O Hf Hf O O O O O Hf Hf O Hf Hf Hf Hf O O O O O O Hf O O O O Hf O O O O O Sr O O O Nb O O O O Nb O O Nb O Nb Sr O Nb Nb O O O", "tags": "0111101110000010111110111110000101101110001000100110001101101110110101012112212111112221121122221122211112222121211112222211211211111122112222221111111111111111111111111", "positions_angstrom": [[4.499, 5.243, 8.292], [2.158, 2.679, 9.781], [7.045, 5.033, 12.458], [7.605, 9.436, 13.938], [1.198, 6.655, 12.537], [5.368, 9.921, 8.122], [9.67, 8.807, 12.392], [10.036, 0.015, 10.441], [10.435, 5.738, 10.434], [0.792, 3.009, 8.942], [7.914, 2.068, 6.668], [8.447, 5.785, 8.801], [2.76, 0.124, 5.928], [0.438, 2.083, 6.158], [8.957, 6.345, 10.203], [2.792, 8.955, 5.514], [1.751, 4.365, 11.733], [9.143, 7.961, 10.058], [1.372, 5.846, 11.131], [5.973, 8.771, 12.091], [1.183, 8.422, 10.612], [0.823, 3.657, 5.773], [5.146, 7.413, 11.797], [6.266, 1.382, 10.079], [6.354, 0.931, 12.587], [8.51, 1.814, 11.728], [2.062, 1.044, 12.852], [3.788, 9.513, 8.315], [1.086, 4.467, 8.224], [6.609, 2.054, 5.663], [2.963, 7.455, 6.345], [5.183, 6.674, 10.346], [4.731, 3.863, 6.038], [6.609, 3.562, 11.796], [4.095, 5.568, 9.809], [4.02, 1.155, 5.509], [2.831, 3.309, 11.114], [2.585, 6.163, 10.073], [3.579, 7.871, 11.978], [8.201, 5.135, 7.344], [9.337, 1.757, 5.915], [6.716, 5.608, 6.775], [0.51, 1.554, 12.408], [8.079, 3.522, 7.372], [2.84, 0.066, 7.547], [6.01, 0.874, 8.538], [7.944, 5.879, 11.385], [5.057, 2.26, 6.196], [9.622, 5.495, 6.574], [9.976, 1.492, 11.121], [6.884, 1.966, 11.481], [3.342, 8.028, 7.822], [1.396, 0.926, 5.468], [5.08, 5.308, 6.763], [2.655, 8.943, 11.134], [9.084, 8.772, 13.884], [7.493, 1.018, 7.859], [2.289, 10.187, 12.033], [3.432, 5.295, 13.966], [1.676, 6.366, 6.362], [4.135, 4.174, 10.667], [6.205, 9.953, 13.25], [10.122, 2.685, 10.01], [4.261, 6.503, 5.964], [3.536, 9.498, 9.903], [0.406, 4.241, 14.211], [0.707, 5.04, 6.711], [10.147, 8.946, 10.873], [0.707, 1.94, 7.74], [3.078, 2.185, 12.241], [5.08, 1.998, 7.808], [1.88, 3.975, 16.826], [8.91, 4.8, 22.994], [0.098, 8.188, 19.073], [9.103, 5.216, 20.616], [3.659, 2.213, 24.099], [7.159, 2.214, 24.101], [1.892, 9.43, 16.752], [5.408, 6.162, 24.474], [10.268, 1.389, 20.239], [2.341, 2.352, 19.552], [8.811, 4.196, 16.358], [5.507, 7.382, 20.052], [7.065, 6.029, 20.382], [0.155, 8.936, 22.718], [8.911, 3.358, 24.523], [3.658, 8.936, 22.714], [5.355, 5.08, 20.938], [1.45, 6.524, 15.69], [3.662, 6.214, 22.515], [6.52, 6.452, 15.581], [8.374, 0.576, 18.92], [7.153, 8.934, 22.716], [8.903, 10.048, 23.001], [7.156, 6.216, 22.515], [8.904, 0.914, 24.473], [1.848, 5.206, 20.964], [0.36, 6.464, 20.47], [5.406, 10.052, 23.004], [7.163, 3.685, 22.707], [1.908, 3.355, 24.517], [2.229, 5.751, 17.46], [5.542, 10.249, 20.685], [3.634, 10.277, 15.722], [8.658, 2.355, 20.792], [0.159, 6.216, 22.514], [5.411, 4.802, 22.992], [5.407, 0.917, 24.48], [0.155, 7.459, 24.104], [3.596, 10.362, 18.995], [3.657, 7.46, 24.104], [1.853, 10.455, 20.883], [8.903, 8.604, 24.528], [8.36, 7.662, 20.316], [5.112, 9.011, 18.94], [2.018, 7.721, 20.669], [9.224, 4.548, 18.375], [0.157, 2.212, 24.097], [1.906, 6.16, 24.47], [3.661, 3.684, 22.705], [1.907, 0.913, 24.47], [0.155, 0.965, 22.514], [10.287, 2.859, 18.728], [6.967, 1.401, 20.361], [7.153, 7.46, 24.105], [0.492, 5.63, 18.595], [1.654, 2.233, 17.652], [1.906, 10.047, 22.998], [1.91, 9.204, 19.23], [3.656, 6.36, 20.405], [5.264, 2.414, 20.442], [7.251, 4.748, 18.836], [9.225, 10.115, 20.861], [3.393, 7.806, 18.573], [3.664, 0.965, 22.516], [1.906, 8.603, 24.526], [3.65, 1.222, 20.466], [0.599, 0.29, 18.56], [7.154, 0.966, 22.517], [0.159, 3.685, 22.703], [5.404, 8.606, 24.532], [1.91, 4.799, 22.992], [8.907, 6.162, 24.472], [5.409, 3.36, 24.518], [2.319, 0.678, 14.377], [5.356, 9.882, 16.965], [7.787, 4.739, 13.844], [5.126, 3.678, 18.199], [9.129, 7.267, 14.497], [0.255, 1.5, 16.219], [3.413, 5.128, 18.939], [8.883, 9.071, 19.245], [9.062, 9.531, 17.158], [3.943, 8.003, 15.207], [6.308, 1.558, 18.289], [8.75, 6.505, 17.321], [8.314, 5.944, 15.663], [7.078, 8.949, 18.466], [5.009, 10.175, 14.266], [1.544, 5.586, 14.1], [4.17, 5.536, 16.556], [7.142, 0.25, 17.241], [9.177, 2.582, 14.479], [10.123, 9.718, 14.697], [4.652, 6.387, 15.031], [0.188, 10.186, 16.444], [7.66, 1.145, 15.799], [5.749, 6.176, 12.802], [3.29, 1.434, 16.803]]}, "structure_after_r2SCAN": {"cell_angstrom": [10.5, 10.5, 30.0], "elements": "O O Si O O O O O O Si Si O Si Si Si O O O Si O O O Si O O O Si Si O O Si O O O Si O Si O O Si O O O O O Si O Si O Si Si O O Si Si Si O O O O O Si O O O O Si Si O O O O Hf O O Hf Hf O O Hf O O O Hf O O O O O O O O O Hf O O O Hf Hf O O Hf O Hf O O Hf O Hf O Hf O O O Hf O Hf Hf O O O O O Hf Hf O Hf Hf Hf Hf O O O O O O Hf O O O O Hf O O O O O Sr O O O Nb O O O O Nb O O Nb O Nb Sr O Nb Nb O O O", "tags": "0111101110000010111110111110000101101110001000100110001101101110110101012112212111112221121122221122211112222121211112222211211211111122112222221111111111111111111111111", "positions_angstrom": [[4.499, 5.243, 8.292], [2.143, 2.679, 9.79], [6.929, 5.112, 12.418], [7.442, 9.511, 13.891], [1.122, 6.721, 12.499], [5.368, 9.921, 8.122], [9.55, 8.919, 12.357], [9.924, 0.081, 10.379], [10.371, 5.795, 10.426], [0.792, 3.009, 8.942], [7.914, 2.068, 6.668], [8.447, 5.785, 8.801], [2.76, 0.124, 5.928], [0.438, 2.083, 6.158], [8.899, 6.395, 10.198], [2.792, 8.955, 5.514], [1.67, 4.411, 11.692], [9.061, 8.01, 10.034], [1.309, 5.894, 11.11], [5.817, 8.87, 12.062], [1.093, 8.524, 10.595], [0.823, 3.657, 5.773], [5.034, 7.489, 11.762], [6.228, 1.408, 10.064], [6.243, 1.025, 12.575], [8.429, 1.883, 11.696], [1.965, 1.12, 12.824], [3.788, 9.513, 8.315], [1.086, 4.467, 8.224], [6.609, 2.054, 5.663], [2.963, 7.455, 6.345], [5.084, 6.773, 10.295], [4.731, 3.863, 6.038], [6.525, 3.632, 11.746], [4.031, 5.625, 9.785], [4.02, 1.155, 5.509], [2.776, 3.368, 11.119], [2.508, 6.202, 10.024], [3.46, 7.908, 11.954], [8.201, 5.135, 7.344], [9.337, 1.757, 5.915], [6.716, 5.608, 6.775], [0.431, 1.603, 12.343], [8.079, 3.522, 7.372], [2.84, 0.066, 7.547], [6.01, 0.874, 8.538], [7.856, 5.942, 11.354], [5.057, 2.26, 6.196], [9.622, 5.495, 6.574], [9.887, 1.547, 11.081], [6.805, 2.032, 11.466], [3.342, 8.028, 7.822], [1.396, 0.926, 5.468], [5.08, 5.308, 6.763], [2.573, 9.012, 11.12], [8.933, 8.877, 13.841], [7.493, 1.018, 7.859], [2.264, 10.276, 12.012], [3.285, 5.352, 13.985], [1.676, 6.366, 6.362], [4.07, 4.247, 10.67], [6.041, 10.048, 13.234], [10.08, 2.729, 9.969], [4.261, 6.503, 5.964], [3.492, 9.522, 9.891], [0.228, 4.346, 14.145], [0.707, 5.04, 6.711], [10.047, 9.022, 10.843], [0.707, 1.94, 7.74], [3.009, 2.262, 12.264], [5.08, 1.998, 7.808], [1.724, 4.135, 16.773], [8.669, 4.961, 22.95], [-0.142, 8.328, 19.036], [8.867, 5.381, 20.552], [3.418, 2.374, 24.056], [6.918, 2.375, 24.058], [1.695, 9.545, 16.726], [5.167, 6.324, 24.431], [10.04, 1.552, 20.18], [2.01, 2.447, 19.543], [8.625, 4.319, 16.328], [5.279, 7.524, 19.998], [6.823, 6.182, 20.34], [-0.086, 9.098, 22.674], [8.67, 3.519, 24.48], [3.417, 9.097, 22.671], [5.115, 5.227, 20.888], [1.22, 6.642, 15.648], [3.422, 6.375, 22.472], [6.355, 6.553, 15.517], [8.136, 0.713, 18.882], [6.912, 9.096, 22.673], [8.662, 10.21, 22.957], [6.916, 6.377, 22.472], [8.663, 1.075, 24.43], [1.609, 5.346, 20.915], [0.133, 6.605, 20.428], [5.165, 10.213, 22.96], [6.922, 3.847, 22.664], [1.667, 3.516, 24.474], [2.016, 5.916, 17.442], [5.313, 10.403, 20.641], [3.433, 10.403, 15.714], [8.425, 2.51, 20.722], [-0.082, 6.378, 22.471], [5.17, 4.963, 22.949], [5.166, 1.078, 24.437], [-0.086, 7.62, 24.06], [3.364, 10.493, 18.961], [3.416, 7.621, 24.06], [1.62, 10.579, 20.843], [8.662, 8.765, 24.485], [8.101, 7.822, 20.27], [4.886, 9.154, 18.905], [1.787, 7.855, 20.628], [8.998, 4.703, 18.348], [-0.084, 2.374, 24.054], [1.665, 6.321, 24.427], [3.42, 3.845, 22.662], [1.666, 1.075, 24.427], [-0.086, 1.126, 22.471], [10.042, 2.998, 18.641], [6.728, 1.543, 20.322], [6.912, 7.621, 24.061], [0.281, 5.772, 18.549], [1.423, 2.402, 17.596], [1.665, 10.208, 22.955], [1.678, 9.336, 19.198], [3.427, 6.485, 20.365], [5.011, 2.547, 20.359], [7.017, 4.928, 18.771], [8.987, 10.28, 20.825], [3.16, 7.924, 18.538], [3.424, 1.126, 22.473], [1.666, 8.764, 24.483], [3.392, 1.367, 20.42], [0.362, 0.411, 18.504], [6.913, 1.127, 22.474], [-0.082, 3.846, 22.66], [5.163, 8.768, 24.489], [1.67, 4.96, 22.949], [8.666, 6.323, 24.429], [5.168, 3.521, 24.475], [2.134, 0.77, 14.36], [5.132, 10.027, 16.938], [7.64, 4.82, 13.815], [4.917, 3.837, 18.138], [8.974, 7.364, 14.421], [0.061, 1.635, 16.168], [3.167, 5.24, 18.911], [8.65, 9.227, 19.21], [8.848, 9.684, 17.118], [3.754, 8.11, 15.157], [6.114, 1.732, 18.221], [8.563, 6.65, 17.265], [8.152, 6.062, 15.612], [6.853, 9.098, 18.407], [4.832, 10.282, 14.233], [1.394, 5.669, 14.094], [3.991, 5.718, 16.571], [6.934, 0.398, 17.197], [8.996, 2.687, 14.469], [9.941, 9.838, 14.67], [4.482, 6.498, 15.017], [-0.009, 10.321, 16.421], [7.42, 1.249, 15.719], [5.633, 6.236, 12.723], [3.062, 1.566, 16.787]]}, "run_times": ["melt and quench of 2 cells with the learned potential PET-MAD, 64 runs (169 atoms): 2,205 to 4,944 s each on 4 vCPUs (AMD EPYC, Intel Xeon).", "r²SCAN relaxation, 128 runs (169 atoms): 111 to 1,099 s each on 16 vCPUs (AMD EPYC, Intel Xeon).", "HSE06 single point, 4 runs (169 atoms): 455 to 618 s each on 16 vCPUs (AMD EPYC)."]}